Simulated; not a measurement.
{"material": "amorphous Sn₄₀Ga₃₆Al₂₄ oxide", "nominal_atomic_percent": {"Al": 8.89, "Ga": 13.33, "O": 62.96, "Sn": 14.81}, "how_its_cells_were_made": "The learned potential PET-MAD-S 1.6 cooled 6 melts of about 99 atoms (starting temperature 3500 to 3900 K) at 77 to 85 K/ps, with its pressure corrected to DFT's, to 45% of their starting temperature, and then to 300 K in a few ps. VASP, in r²SCAN+rVV10 without spin, then relaxed each glass's atoms and volume at 0 K. Springs kept the hot anions from pairing. So fast a quench leaves more disorder than a real glass has, and the composition may really crystallise or unmix.", "cell": "Number 1 of 6. One cell's values scatter about the glass's.", "atoms_in_the_cell": {"Al": 9, "Ga": 13, "O": 63, "Sn": 15}, "structure": {"method": "A learned potential's quench, last relaxed in r²SCAN+rVV10 by our DFT code.", "cubic_cell_side_angstrom": 10.671, "positions_angstrom": {"Al": [[0.6, 2.13, 7.37], [8.68, 4.86, 5.47], [3.09, 6.21, 6.71], [9.65, 2.1, 1.26], [1.4, 9.4, 2.47], [5.53, 5.06, 4.97], [7.05, 3.52, 2.63], [3.62, 3.1, 6.05], [5.89, 10.22, 9.65]], "Ga": [[9.01, 3.36, 9.15], [3.26, 5.63, 9.65], [6.6, 5.47, 7.97], [5.93, 3.66, 10.0], [7.57, 8.09, 0.66], [1.16, 4.65, 5.05], [0.04, 7.4, 4.34], [1.56, 3.74, 0.41], [2.1, 6.3, 2.08], [7.92, 10.29, 5.94], [3.43, 2.45, 8.81], [9.07, 9.99, 2.82], [0.11, 5.51, 8.17]], "O": [[10.23, 3.89, 5.4], [0.25, 1.26, 5.85], [2.55, 3.9, 9.53], [5.43, 9.58, 3.84], [5.93, 7.31, 0.67], [9.16, 6.32, 4.43], [8.38, 1.93, 6.51], [3.79, 6.74, 2.9], [1.28, 6.1, 3.88], [6.3, 4.21, 0.99], [6.61, 1.8, 2.69], [4.03, 4.93, 5.94], [4.98, 9.53, 8.37], [9.37, 0.46, 1.56], [6.87, 4.93, 6.13], [3.41, 5.55, 0.82], [1.47, 5.54, 6.68], [6.83, 0.79, 8.68], [1.03, 0.2, 3.63], [0.07, 8.43, 5.86], [8.67, 3.53, 1.66], [4.8, 2.31, 10.21], [7.92, 8.45, 5.49], [2.28, 8.84, 3.94], [1.26, 6.01, 9.7], [9.34, 7.31, 0.6], [1.87, 9.09, 9.39], [10.2, 9.68, 10.29], [2.36, 3.27, 4.63], [5.61, 4.52, 3.31], [4.73, 2.79, 7.56], [1.51, 7.91, 1.34], [8.03, 3.61, 4.23], [3.38, 6.87, 8.31], [9.29, 4.98, 9.91], [5.14, 5.12, 9.13], [0.47, 2.25, 0.27], [2.54, 10.32, 6.74], [7.21, 3.65, 8.55], [3.72, 1.0, 3.03], [5.1, 10.37, 0.53], [1.96, 10.65, 1.28], [7.65, 5.98, 2.33], [7.71, 8.8, 2.45], [10.44, 8.74, 3.08], [2.85, 0.96, 9.69], [2.32, 2.54, 7.19], [0.03, 0.88, 8.51], [10.59, 2.48, 2.98], [9.24, 5.72, 6.96], [5.77, 6.85, 4.56], [5.07, 2.55, 5.16], [7.17, 7.14, 8.23], [0.68, 5.03, 1.49], [10.33, 7.42, 8.42], [8.76, 0.24, 4.4], [2.73, 2.8, 1.55], [8.74, 9.76, 7.51], [6.26, 0.38, 5.88], [8.71, 1.9, 10.22], [3.52, 7.79, 6.08], [10.51, 3.57, 8.1], [7.46, 9.47, 10.14]], "Sn": [[7.54, 7.38, 3.81], [5.49, 0.92, 4.01], [9.28, 5.37, 1.18], [1.12, 10.08, 5.46], [6.48, 2.02, 7.09], [4.15, 8.19, 4.23], [3.25, 8.91, 7.95], [9.43, 2.16, 4.68], [8.78, 7.7, 7.24], [1.07, 0.29, 10.14], [5.27, 5.8, 1.72], [0.45, 7.82, 10.21], [8.76, 0.11, 9.26], [3.84, 1.09, 0.91], [1.87, 1.96, 3.16]]}}, "density": {"method": "The volume that VASP's r²SCAN+rVV10 gave after the learned potential's quench.", "known_error": "It was 4% from the measured density (root mean square) in 45 oxide glasses and dense films.", "g_per_cm3": 5.38}, "thermal_conductivity": {"method": "Calculated by the harmonic theory of Allen and Feldman, in r²SCAN+rVV10 without spin, by our plane-wave PAW DFT code. That relaxed the cell's atoms again at its volume, to 0.003 eV/Å, and found its force constants by perturbation theory, at 500 eV and Γ. They were interpolated to 4×4×4 wavevectors, with the long-ranged forces of the Born charges. A mode's diffusivity sums its couplings to the others by the heat flux, and we gave that sum's delta function a Gaussian's standard deviation of 1.2 meV, which is four spacings of the lower half of the modes. The modes have Bose–Einstein statistics, and the structure is frozen at every temperature. Anharmonicity, the long free paths of sound waves, any electrons' heat and a film's interfaces are left out.", "known_error": "It usually reads low, and it failed its check on films. For about 55 bulk oxide glasses at room temperature, it gave a median 0.8 of the measured value, and 0.65 to 1.1 for eight in ten. About a quarter of those were measured as diffusivities, which we multiplied by our own heat capacities. For 19 oxide and nitride films the median was 0.8 too, but that range was 0.5 to 1.6, and it predicted the changes between one laboratory's films no better than assuming none. In–Zn and In–Ga–Zn oxides read 0.45 to 0.75, and no oxide of Hf or Zr could be checked. Other temperatures are nearly unchecked, and the cold values can be much lower still, as Si₃N₄'s was at 100 K.", "cautions": ["Some of these results are doubtful; see the notes after them."], "at_300_k_w_per_m_k": 0.852, "along_x_y_and_z_at_300_k_w_per_m_k": [0.824, 0.845, 0.885], "by_temperature_w_per_m_k": {"100 K": 0.446, "150 K": 0.605, "200 K": 0.716, "250 K": 0.795, "300 K": 0.852, "400 K": 0.923, "500 K": 0.964, "600 K": 0.988}, "notes_on_the_results": {"cautions": ["In this cell, some interpolated modes away from Γ are imaginary, and are left out."]}}, "dielectric_response": {"method": "Perturbation theory in r²SCAN+rVV10 by our DFT code, on a shifted 2×2×2 mesh, with the ions' part from the harmonic modes at Γ. One soft mode can dominate that part in a cell.", "known_error": "These weren't themselves checked against measurements. In 356 oxide cells both constants were a median 2% above those of a method in VASP, whose static constant erred by about 25% against measured oxides. That one was 1.6 to 1.8 times too high for five of nine films with much La or Zr, and only 0.4 to 0.6 of the four highest measured constants, those of Nb₂O₅, SrTa₂O₆, LaLuO₃ and a bismuth borate.", "electronic_dielectric_constant": 3.7, "static_dielectric_constant": 13.5, "mean_born_charges_e": {"Al": 2.93, "Ga": 2.99, "O": -1.98, "Sn": 3.95}}, "run_times": ["r²SCAN+rVV10 relaxation, perturbation theory with a field and Allen–Feldman sums in our DFT code (100 atoms): 636 s on 16 vCPUs (AMD EPYC)."]}